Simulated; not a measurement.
{"property": "capture of carriers at a defect's level", "host": "α-Al₂O₃", "formula": "Al2O3", "space_group": "R-3c", "defect": "Ga on a site of Al next to an interstitial O", "symbol": "Ga_Al–O_i", "level": "(-2/-3)", "method": "Every value is calculated by DFT, and not measured, in our plane-wave PAW DFT code. Each is under its method's name: the screened hybrid HSE06; DD-r²SCAN, which is r²SCAN with a share of 1/ε∞ = 0.322 of unscreened exact exchange; the middle-range hybrid HISS; or plain r²SCAN, whose gap is too narrow. The cell has 190 sites, on r²SCAN's lattice, with one mean-value k-point and smooth cutoffs centred on 510 eV (HSE06 and HISS) and 540 eV (DD-r²SCAN and r²SCAN). Each charge's start came from a search of many sites, shapes and spins in r²SCAN and HSE06, on an earlier build. HSE06 relaxed those starts. To find two states that a downhill path joins, one charge's structure is then given the other charge and relaxed. Each method relaxed both states at those spins, and followed each along the line through the minima, with closed shells kept unpolarised. Lower electronic states were searched for at both minima's structures, and not at the other points. The points take a looser SCF tolerance than the default, which moved a test's energy by under 0.2 meV. Where the carrier leaves its orbital on the defect, the difference of the two curves is extended as a straight line. Levels have Kumagai and Oba's correction (Phys. Rev. B 89, 195205), and count from that method's own band edges. The ions beyond the cell are added, as a second vibration that a point charge displaces, to the relaxation energies, Huang–Rhys factors, light, barriers and cross-sections. Cross-sections follow Alkauskas, Yan and Van de Walle (Phys. Rev. B 90, 075202), on each method's anharmonic curves. All take HSE06's electron–phonon coupling with the bands within 26 meV of the edge, uncorrected for the cell's charge, and a point charge's Sommerfeld factor at HSE06's harmonic mean mass. That analysis is by our own code. There is no spin–orbit coupling, dispersion term, vibrational entropy or narrowing of the gap by vibrations.", "lab_check": {"result": "This kind missed most of the marks that were set before it was compared with measurements. Only its levels passed. The figures are HSE06's, mostly for Si, Ge and GaN, and no gate oxide or silicon nitride was checked.", "levels": "Passed in HSE06 and DD-r²SCAN, and missed in the other two. 55 of 57 were found, and missed by 0.13 eV on average (10% of the gap), and by up to 0.67. DD-r²SCAN's missed by 0.13, HISS's by 0.18 and r²SCAN's by 0.28. Differences within a host missed by 0.14 eV, which is 90% of their mean size, though those over 0.2 eV had the right sign in 93% of pairs. The only three in oxides (Ga₂O₃ and ZnO) were all about 0.4 eV too shallow (34 to 71% of their depth). HSE06's gaps of GaN and AlN are 8% too narrow, and the other hybrids' 5 to 16% too wide. Oxides' gaps may be further off.", "relaxation_energies": "Missed. 20 were too large by 0.17 eV on average (53% of the measured mean), as an offset and not a factor, and the other hybrids' were larger still. In GaN about 0.07 eV of that comes from how the measured ones are defined. Changes within a host were good to 28%, and those over 0.1 eV had the right sign in 96% of pairs. Ten phonon energies were 37% too low, largely as they leave out the ions beyond the cell.", "light": "Missed. All 16 energies were too low, by 0.45 eV on average (17%; DD-r²SCAN's missed by 12% and HISS's by 11%) and by up to 1.3 in ZnO, though changes over 0.2 eV within a host all had the right sign. Ten widths in GaN were within 11% on average, but their order was unreliable.", "cross_sections": "Missed badly. 30 of 44 got a value. The 16 that release under three times their relaxation energy were off by a median factor of 10, and by up to 10⁵. The other 14 were off by a median factor of about 6,000, and by up to 10¹⁰ or more, nearly all too low, as were all 7 at attractive centres.", "barriers": "Missed. The cross-sections' own had a value for only 11, which missed by 0.02 eV on average, or as much as their size. Of the 16 classical barriers on the curves, 8 were under 0.1 eV, and the rest were 0.12 to 2.3 eV. So a high barrier or a small cross-section here doesn't show that the real capture is slow."}, "known_error": "A random sample, of 69 levels of 25 defects, was repeated in HSE06 in a cell about twice as large, at one k-point. In gaps over 2 eV the levels moved by 0.3% of the gap on average, the relaxation energies by 1.5% of their mean and the barriers by 5% of theirs. In narrower gaps those were 1.3%, 7% and 27%, the last mostly in a few cases. Cross-sections typically moved under twofold, but at worst by over 10⁵ (in Ge). By the later, fuller set of those repeats, about one in nine distances between the minima, and one in seven Huang–Rhys factors, moved by 10% or more. Searching 26 crossings in all coordinates changed their barriers by about 20% of their mean, and lowered 5 by over 0.1 eV. In a small cell, VASP's HSE06 repeated 172 sums of the two relaxation energies to 0.3% of their mean in the wider gaps, and to 0.5% in the narrower. In one more it ended in another electronic state, and was 55% higher. A barrier that rests on an extended curve is rough. Searching 61 defects again, with three times the random moves, found a lower state at 7 of their 183 stable charges (4%).", "definitions": "Q is the mass-weighted distance along the straight line from the higher charge's minimum (x = 0) to the lower's (x = 1). A charge's relaxation energy is its energy at the other's structure above its own minimum. Its phonon energy is from the cell's curvature along Q about that minimum, and its Huang–Rhys factor counts the phonons in its relaxation. A barrier on the curves is the least classical energy at which the two states meet, with the carrier at its band's edge. Tunnelling or a crossing off the line can make a real activation energy far lower, and a repulsive centre's field adds to it. Marcus's is (released − λ)²/4λ, for the mean relaxation energy λ, where the two are within twofold. A capture is inverted if it releases more than the final charge's relaxation energy. Light's energies are vertical ones, between the level and that band's edge. They're given where they lie in the gap and both charges keep the carrier on the defect, and don't show that it glows. A width is at half height, for a Gaussian. It takes one vibration along the line for all those in the cell, and so is narrower than they would give wherever soft and stiff ones both take part. A cross-section is for direct capture by many phonons alone, into one final structure, and is the coefficient over √(3kT/m), with the density-of-states mass. It leaves out capture through excited or hydrogen-like states, other vibrations, Auger capture and light, so a real one can be far larger. The carrier is taken to be in its band, though many oxides trap holes by themselves. A host's atom between the sites, with an empty site beside it, has sometimes just swung aside by about 1 Å, with its bonds whole. A small v is a vacancy.", "notes_with_values_in_HSE06_unless_they_name_another_method": ["Some of these results are doubtful; see the notes after them."], "band_gap_eV": {"HSE06": 8.11, "DD-r²SCAN": 10.15, "HISS": 9.45, "r²SCAN": 7.15}, "level_above_valence_band_eV": {"HSE06": 7.94, "DD-r²SCAN": 9.18, "HISS": 8.77, "r²SCAN": 7.11}, "distance_between_the_minima_u½Å": {"HSE06": 2.54, "DD-r²SCAN": 2.64, "HISS": 2.62, "r²SCAN": 2.52}, "longest_move_of_an_atom_Å": {"HSE06": 0.29, "DD-r²SCAN": 0.34, "HISS": 0.32, "r²SCAN": 0.29}, "part_of_each_relaxation_energy_from_ions_beyond_the_cell_eV": 0.39, "states": [{"charge": -2, "net_spin_μB": 0, "structure_in_HSE06": "One O lies between the sites, with 4 Al at 1.86 to 1.96 Å and 3 O at 2.15 to 2.28 Å. One O lies between the sites, with 4 Al at 1.86 to 1.94 Å and 4 O at 2.15 to 2.42 Å. One Ga lies on a 6-fold site of Al, with 6 O at 1.90 to 2.08 Å. A 4-fold site of O is empty, 1.11 Å from the O, 1.13 Å from the O and 4.11 Å from the Ga.", "relaxation_energy_eV": {"HSE06": 2.12, "DD-r²SCAN": 2.36, "HISS": 2.36, "r²SCAN": 2.07}, "phonon_energy_meV": {"HSE06": 50, "DD-r²SCAN": 52, "HISS": 52, "r²SCAN": 50}, "Huang_Rhys_factor": {"HSE06": 38.0, "DD-r²SCAN": 41.0, "HISS": 41.0, "r²SCAN": 37.0}}, {"charge": -3, "net_spin_μB": 1, "structure_in_HSE06": "One O lies between the sites, with 4 Al at 1.85 to 1.97 Å and 3 O at 2.17 to 2.29 Å. One O lies between the sites, with 4 Al at 1.85 to 1.90 Å and 4 O at 2.17 to 2.40 Å. One Ga lies on a 6-fold site of Al, with 6 O at 1.99 to 2.25 Å. A 4-fold site of O is empty, 1.08 Å from the O, 1.20 Å from the O and 4.08 Å from the Ga.", "relaxation_is_a_rough_one_from_an_extended_curve_in": "HSE06, DD-r²SCAN, HISS and r²SCAN", "relaxation_energy_eV": {"HSE06": 1.89, "DD-r²SCAN": 2.03, "HISS": 2.08, "r²SCAN": 1.78}, "phonon_energy_meV": {"HSE06": 45, "DD-r²SCAN": 47, "HISS": 47, "r²SCAN": 45}, "Huang_Rhys_factor": {"HSE06": 37.0, "DD-r²SCAN": 38.0, "HISS": 39.0, "r²SCAN": 34.0}}], "electron_capture": {"reaction": "Ga_Al–O_i(-2) + e⁻ → Ga_Al–O_i(-3)", "centre": "repulsive", "energy_released_eV": {"HSE06": 0.18, "DD-r²SCAN": 0.97, "HISS": 0.67, "r²SCAN": 0.04}, "barrier_rests_on_an_extended_curve_in": "HSE06 and r²SCAN", "Marcus's_barrier_eV": {"HSE06": 0.42, "DD-r²SCAN": 0.17, "HISS": 0.27, "r²SCAN": 0.46}, "absorbed_light_that_frees_the_carrier_eV": {"HSE06": 2.3, "DD-r²SCAN": 3.33, "HISS": 3.03, "r²SCAN": 2.11}, "direct_multiphonon_cross_section_at_300_K_cm²": {"HSE06": 2e-23, "DD-r²SCAN": 2.8e-19, "HISS": 4.6e-21, "r²SCAN": 3.1e-24}, "its_range_among_the_hybrids_in_decades": 4.1, "in_HSE06": {"coupling_eV_per_u½Å": 0.24, "coupling_taken_at": "Ga_Al–O_i(-3)", "Sommerfeld_factor_at_300_K": 0.00023, "coefficient_at_300_K_cm³_per_s": 3.8e-16, "cross_section_cm²": {"150 K": "under 1e-24", "450 K": 3.2e-21}, "its_activation_energy_near_300_K_eV": 0.35}}, "hole_capture": {"reaction": "Ga_Al–O_i(-3) + h⁺ → Ga_Al–O_i(-2)", "centre": "attractive", "energy_released_eV": {"HSE06": 7.94, "DD-r²SCAN": 9.18, "HISS": 8.77, "r²SCAN": 7.11}, "barrier_on_the_curves_eV": {"HSE06": "over 2.5", "DD-r²SCAN": "over 2.5", "HISS": "over 2.5", "r²SCAN": "over 2.5"}, "Marcus's_barrier_eV": {"HSE06": "over 2.5", "DD-r²SCAN": "over 2.5", "HISS": "over 2.5", "r²SCAN": "over 2.5"}, "emitted_light_eV": {"HSE06": 5.82, "DD-r²SCAN": 6.82, "HISS": 6.41, "r²SCAN": 5.04}, "its_width_at_0_K_eV": {"HSE06": 0.81, "DD-r²SCAN": 0.84, "HISS": 0.84, "r²SCAN": 0.8}, "doubts_on_the_cross_section": "In HSE06 the capture releases over three times its relaxation energy, where one vibration gives far too little, and other routes usually take over. An attractive centre often captures much faster through its hydrogen-like states.", "direct_multiphonon_cross_section_at_300_K_cm²": {"HSE06": "under 1e-24", "DD-r²SCAN": "under 1e-24", "HISS": "under 1e-24", "r²SCAN": "under 1e-24"}, "in_HSE06": {"coupling_eV_per_u½Å": 0.023, "coupling_taken_at": "Ga_Al–O_i(-3)", "Sommerfeld_factor_at_300_K": 46.0}}, "agreement_between_methods": {"the_level_lies": {"in the gap's upper half": "HSE06, DD-r²SCAN, HISS and r²SCAN"}, "the_lower_barrier_on_the_curves_is": {"the electron's": "HSE06, DD-r²SCAN, HISS and r²SCAN"}, "the_electron's_capture_is": {"not inverted": "HSE06, DD-r²SCAN, HISS and r²SCAN"}, "the_hole's_capture_is": {"inverted": "HSE06, DD-r²SCAN, HISS and r²SCAN"}, "range_of_λ_among_the_hybrids_as_percent_of_its_mean": 10}, "atoms_in_HSE06": {"orbital_that_takes_the_carrier": "By Löwdin's projections at x = 0.5 and one k-point, which can make like atoms differ, it has 44% on Ga1 (mostly s), 9% on O5 (mostly p), 8% on O4 (mostly p) and 7% on O3 (mostly p), and 6% on the half of the atoms that is furthest from the defect.", "bonds_and_near_distances_that_change_most_Å_from_-2_to_-3": ["O6–Ga1 2.032 → 2.240", "O5–Ga1 1.914 → 2.120", "O7–Ga1 2.053 → 2.249", "O8–Ga1 2.076 → 2.242", "Al3–O5 2.057 → 1.920", "O9–Al2 2.282 → 2.396"], "columns": "atom | place at x = 0, in Å from the defect's middle | move to x = 1, in Å | moments at x = 0 and 1, in μB | Bader charges likewise", "nearest_atoms": ["O1 | -1.09 -0.87 -0.74 | 0.02 0.01 0.02 | 0.00 0.00 | -1.71 -1.72", "O2 | -1.11 0.18 1.14 | -0.10 -0.04 0.06 | 0.00 0.01 | -1.71 -1.72", "Ga1 | 3.00 1.03 -0.58 | 0.00 0.00 0.18 | 0.00 0.40 | 2.03 1.44", "Al1 | -1.64 0.92 -0.48 | 0.03 -0.01 0.05 | 0.00 0.00 | 2.59 2.59", "Al2 | -1.65 -1.62 0.87 | -0.01 -0.03 -0.01 | 0.00 0.00 | 2.59 2.58", "Al3 | 0.64 -0.42 -1.23 | 0.02 0.02 0.01 | 0.00 0.01 | 2.58 2.58", "Al4 | 0.64 -0.27 1.61 | -0.05 0.00 0.01 | 0.00 0.01 | 2.58 2.58", "O3 | 3.97 -0.39 0.21 | 0.11 -0.13 0.00 | 0.00 0.10 | -1.62 -1.65", "O4 | 3.80 2.57 0.19 | 0.10 0.15 -0.01 | 0.00 0.10 | -1.62 -1.65", "O5 | 1.26 0.90 0.22 | -0.28 -0.06 -0.01 | 0.00 0.12 | -1.62 -1.68", "Al5 | -1.62 0.89 2.87 | -0.04 -0.01 0.03 | 0.00 0.00 | 2.59 2.59", "Al6 | -1.62 -1.58 -2.49 | 0.01 0.01 0.01 | 0.00 0.00 | 2.59 2.59", "O6 | 2.30 2.31 -2.00 | -0.01 0.05 -0.07 | 0.00 0.04 | -1.65 -1.68", "O7 | 2.30 -0.26 -2.02 | -0.02 -0.03 -0.05 | 0.00 0.04 | -1.66 -1.69", "O8 | 4.51 1.02 -2.00 | 0.03 0.00 -0.03 | 0.00 0.02 | -1.66 -1.68", "O9 | -2.71 -0.55 2.58 | -0.07 0.01 0.08 | 0.00 0.00 | -1.72 -1.71"]}, "curves_in_HSE06": {"columns": "x | Q in u½Å | the cell's energy in eV above its own minimum, of Ga_Al–O_i(-2) | of Ga_Al–O_i(-3). Brackets mark a point that the curve leaves out, as one charge's electrons are changing their state there or before it, and a dash one that wasn't obtained.", "points": ["-1.10 | -2.79 | 2.612 | (3.723)", "-0.82 | -2.08 | 1.410 | (2.534)", "-0.54 | -1.38 | 0.610 | (1.736)", "-0.27 | -0.70 | 0.150 | (1.255)", "0.00 | 0.00 | 0.000 | (0.995)", "0.25 | 0.64 | 0.118 | (0.735)", "0.50 | 1.27 | 0.459 | 0.373", "0.75 | 1.91 | 1.002 | 0.097", "1.00 | 2.54 | 1.726 | 0.000", "1.30 | 3.31 | 2.810 | 0.143", "1.62 | 4.11 | 4.161 | 0.593", "1.96 | 4.98 | 5.786 | 1.387", "2.33 | 5.92 | 7.697 | 2.581"]}, "host_crystal": {"primitive_cell_Å": ["-4.7596 0.0000 0.0000", "2.3798 -4.1219 0.0000", "-2.3798 1.3740 4.3321"], "supercell_matrix": [[-2, -3, -1], [0, 2, -1], [3, 0, -1]], "nearest_image_Å": 12.7, "means_over_directions_in_r²SCAN": {"optical_permittivity": 3.1, "static_permittivity": 10.1, "mean_longitudinal_optical_phonon_meV": 108}, "masses_of_one_band_and_valley_in_HSE06": {"electron": {"density_of_states": 0.38, "harmonic_mean": 0.38}, "hole": {"density_of_states": 2.1, "harmonic_mean": 0.9}}}, "notes_on_the_results": {"notes_with_values_in_HSE06_unless_they_name_another_method": ["This Ga_Al–O_i(-2) lies 0.12 eV above the lowest that was found at that charge, and so is metastable. The level between the two charges' lowest states is at 8.06 eV from the valence band's edge.", "Ga_Al–O_i(-3) is never the lowest charge (a negative U), by at least 0.50 eV: -2 and -4 are equal at 7.56 eV from the valence band's edge.", "In the search for starts this pair at -3 lay above its separated parts at every Fermi level, so there it isn't bound, and would last only while they can't move."]}, "run_times": ["HSE06 relaxation and search for lower electronic states in our DFT code, 4 runs (191 atoms): 17 to 28 s each on one H100.", "HSE06 in our DFT code: both charges' relaxations, the points of both curves, and the searches for lower electronic states (191 atoms): 138 s on one H100.", "HSE06 relaxation of the perfect supercell, and band edges in the primitive cell, in our DFT code (190 atoms): 22 s on one H200.", "HSE06 electron–phonon couplings with the band edges in our DFT code (191 atoms): 76 s on one H100.", "DD-r²SCAN in our DFT code: both charges' relaxations, the points of both curves, and the searches for lower electronic states (191 atoms): 221 s on one H100.", "DD-r²SCAN relaxation of the perfect supercell, and band edges in the primitive cell, in our DFT code (190 atoms): 14 s on one H200.", "HISS in our DFT code: both charges' relaxations, the points of both curves, and the searches for lower electronic states (191 atoms): 212 s on one H100.", "HISS relaxation of the perfect supercell, and band edges in the primitive cell, in our DFT code (190 atoms): 28 s on one H200.", "r²SCAN in our DFT code: both charges' relaxations, the points of both curves, and the searches for lower electronic states (191 atoms): 881 s on 32 vCPUs (AMD EPYC 9755).", "r²SCAN relaxation of the perfect supercell, and band edges in the primitive cell, in our DFT code (190 atoms): 12 s on 32 vCPUs (AMD EPYC)."]}